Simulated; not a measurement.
{"formula": "PbPdF4", "space_group": "I4/mcm", "property": "elastic stiffness", "method": {"name": "r²SCAN, from the stresses under strains of about 1% with the atoms relaxed, at 0 K", "program": "dft", "known_error": "In our tests of r²SCAN on semiconductors and insulators without moments, the bulk modulus was typically 6% from the measured one (167 crystals), and the shear modulus 4%, mostly too high (57)."}, "notes": ["The constants are the independent ones, in Voigt's notation, with x along a and y in the plane of a and b.", "The first three moduli are a polycrystal's, as Hill's means of Reuss's and Voigt's bounds, and they give the sound speeds and the Debye temperature. The hydrostatic bulk modulus is a single crystal's, in the limit of zero pressure. The minimum conductivity is Cahill's estimate of what vibrations alone would carry in the same solid fully disordered, at high temperature, and isn't the crystal's.", "An elastically stable crystal can still have unstable vibrations.", "The values leave out spin–orbit coupling.", "The remaining notes are on the crystal's structure and ground state.", "Without spin–orbit coupling, the gap in r²SCAN of a compound of Pb, Bi or Po can be far wider than the real one, as it is in PbTe and Bi₂Te₃.", "With spin–orbit coupling a gap in r²SCAN is usually too narrow, so it needn't be nearer the real one than the gap without."], "structure": {"cell": {"a": 5.897, "c": 10.783}, "sites": [["Pb", "4a", 0, 0, 0.25], ["Pd", "4d", 0, 0.5, 0], ["F", "16l", 0.1686, 0.6686, 0.1301]], "relaxed_in": "r²SCAN", "starting_structure": "a calculated one from the Materials Project"}, "values": {"bulk_modulus_GPa": 75.4, "shear_modulus_GPa": 18.0, "young_modulus_GPa": 50.0, "poisson_ratio": 0.39, "elastically_stable": true, "elastic_constants_GPa": {"C11": 86.7, "C12": 67.8, "C13": 65.8, "C33": 111, "C44": 20.4, "C66": 26.5}, "density_g_per_cm3": 6.9, "hydrostatic_bulk_modulus_GPa": 74.9, "bulk_modulus_bounds_GPa": [74.9, 75.9], "shear_modulus_bounds_GPa": [16.9, 19.1], "universal_anisotropy_index": 0.65, "bulk_over_shear_modulus": 4.19, "young_moduli_along_x_y_z_GPa": [30.3, 30.3, 54.5], "linear_compressibilities_along_x_y_z_per_TPa": [5.31, 5.31, 2.72], "longitudinal_sound_speed_km_per_s": 3.8, "transverse_sound_speed_km_per_s": 1.62, "mean_sound_speed_km_per_s": 1.83, "debye_temperature_K": 217, "minimum_lattice_thermal_conductivity_W_per_m_K": 0.63}, "measured": ["Measured: density 6.92 g/cm³ (KBrF4 type, X-ray)."], "ground_state": {"method": "r²SCAN", "program": "dft", "energy_above_hull_meV_per_atom": 0, "magnetic_order": "none"}, "run_times": {"this_property": ["r²SCAN relaxation in a fixed cell for the elastic constants, 4 runs (12 atoms, 5×5×5 k-mesh): from 8 s to 12 s (both of those: 3 steps) on 16 vCPUs (AMD EPYC), summing to 41 s.", "r²SCAN relaxation in a fixed cell for the elastic constants (12 atoms, 5×5×5 k-mesh, 1 step): 13 s on 4 vCPUs (AMD EPYC).", "Together these used 12 vCPU-minutes."]}}